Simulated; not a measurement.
{"formula": "La2Ge5", "space_group": "Cmmm", "property": "optical response and colour of a metal", "method": {"name": "r²SCAN", "program": "dft", "known_error": "In our tests on 21 metals, its reflectance near 633 nm missed the measured one by 4 percentage points in the median, but by 19 to 28 in copper, TiN and AuAl₂, and in an earlier test by 38 in VN."}, "notes": ["The spectrum is that of independent particles, without local fields or spin–orbit coupling. The free electrons' damping isn't calculated, but taken as 0.1 eV. The transitions between bands are smeared by 0.1 eV, and their lifetimes, which would smooth peaks and dips, are left out.", "A reflectance is a flat surface's at normal incidence, and the colour is that of its mirror reflection in daylight. They and ε are means over polarisations. The film is free-standing and has that mean ε, and the sunlight is AM1.5G. The sphere is far smaller than the wavelength, and a value for a range is a mean over photon energy.", "r²SCAN misplaces the f levels of La, so the transitions from or to them are unreliable.", "The lowest plasmon is taken as the first energy at which ε₁ rises through zero with an ε₂ under 2, or under 5 if that zero is sharp. The strongest peak of energy loss can lie far higher. Over 8 eV ε₁ often grazes zero, so the plasmon can be many eV wide, and another zero could have counted. Its energy hasn't been tested against measurement."], "values": {"unscreened_plasma_energy_of_free_electrons_eV": 3.48, "least_unscreened_plasma_energy_over_polarisations_eV": 1.03, "polarisation_of_plasmon_and_onset": "along c", "lowest_plasmon_eV": 14.12, "interband_onset_eV": null, "reflectance_percent": {"450 nm": 53, "550 nm": 54, "633 nm": 55, "650 nm": 55}, "permittivity_at_633_nm": {"ε1": 0.22, "ε2": 20}, "interband_ε2": {"0.5 eV": 57, "0.75 eV": 52, "1 eV": 36, "1.25 eV": 32, "1.5 eV": 25, "2 eV": 19, "3 eV": 16, "5 eV": 9.3}, "colour_CIELAB": {"L*": 78, "a*": 1, "b*": 1, "C*": 1}, "sunlight_absorbed_by_an_opaque_piece_percent": 42, "daylight_through_a_10_nm_film_percent": 24, "width_of_hyperbolic_range_eV": 0.0, "absorption_of_a_small_sphere_in_water_um2_per_um3": {"400 to 700 nm": 12, "700 to 1350 nm": 4.4}, "mean_interband_ε2_from_800_to_2500_nm": 40}, "structure": {"cell": {"a": 4.065, "b": 38.289, "c": 4.261}, "sites": [["La", "4i", 0, 0.2987, 0], ["La", "4i", 0, 0.4376, 0], ["Ge", "2a", 0, 0, 0], ["Ge", "2c", 0.5, 0, 0.5], ["Ge", "4i", 0, 0.1357, 0], ["Ge", "4j", 0, 0.0942, 0.5], ["Ge", "4j", 0, 0.2302, 0.5], ["Ge", "4j", 0, 0.3622, 0.5]], "relaxed_in": "r²SCAN", "starting_structure": "a guess, made by putting other elements into another crystal's structure, and relaxing or resizing it with learned potentials"}, "ground_state": {"method": "r²SCAN", "program": "dft", "energy_above_hull_meV_per_atom": 93, "magnetic_order": "none"}, "notes_on_the_results": {"notes": ["The free electrons' plasma energy is 3.48 eV (4.0 along a, 1.0 along b and 4.4 along c). The plasmon is given for light polarised along c, where the crystal conducts best. With the transitions between bands, the lowest plasmon lies at 14.12 eV, where that polarisation's ε₁ rises through zero and ε₂, with the free electrons' part, is 0.36.", "For light polarised along c, the ε₂ of the transitions between bands is already over 1 at 0.3 eV, the lowest energy that is looked at, so no onset is given. A clear window, in which it stays under 1 just above the plasmon, is looked for only where the plasmon lies under 5 eV.", "At 633 nm, by axis, ε is −6.3 + 23i along a, 13 + 13i along b and −5.8 + 23i along c. Depending on the polarisation, it reflects 62% along a, 42% along b and 61% along c, a contrast of 19 points by the unrounded values.", "The absorption of a small sphere of it in water has no strong, clear peak between 0.5 and 5 eV, but rises to 62 μm² per μm³ by 5 eV. The sphere's plasmon needs ε₁ near −3.5 and a small ε₂.", "From 0.3 eV, the lowest energy that is looked at, to 4.17 eV, ε₁ is negative for one polarisation and positive for another. But to count as hyperbolic it has to be larger in size than ε₂ in both, and no such range is 0.05 eV wide. Within that stretch it comes nearest at 0.84 eV, where ε is −8.3 + 52i along a, 13 + 22i along b and −35 + 63i along c."]}, "run_times": {"this_property": ["r²SCAN single point with independent-particle optics (14 atoms, 432 k-points, 236 bands, k·p interpolation between the k-points): 2.5 min on 16 vCPUs (AMD EPYC)."]}}